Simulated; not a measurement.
{"film": "Mo", "face": "Mo(110)", "precursor": "Mo(CO)6", "co_reactants": ["(CH3)3CNH2"], "about": "A calculated cycle of thermal atomic layer deposition (ALD), in growth on one face of the film itself, so it says nothing of nucleation on another material. Its values are calculated, and use a measurement only where they say so. The precursor and the process may never have been tried, and volatility wasn't calculated. * marks an adsorbed species, (g) a gas and (s) a solid. Formulas show which atoms are joined, and no multiple bonds.", "caveat": "In rev-vdW-DF2's tests of this slab with Cl, CO and an adatom, a finer k-mesh than the energies' moved an energy of adsorption by up to 0.03 eV (1.5%), a wider cell (where the site was the same) by 0.02 eV (0.8%), and more held layers by 0.02 eV (0.9%), where the percentages are of those energies' mean size.", "series": ["Thermal ALD on Mo(110) with (CH3)3CNH2, in which the metal's precursor changes", "Thermal ALD on Mo(110) from Mo(CO)6, in which the co-reactant changes", "Thermal ALD from Mo(CO)6 and (CH3)3CNH2, in which the film or its face changes"], "conditions": "Mo(CO)6 at 10 Pa for 2 s, then (CH3)3CNH2 at 100 Pa for 10 s, each followed by 5 s in vacuum.", "method": {"slab": "The slab was cut from the crystal at rev-vdW-DF2's lattice (a = 3.149 Å), and is 6.7 Å thick, with its lowest 50% of atoms held.", "dft": "Plane-wave PAW DFT in our DFT code. Each adsorbed fragment and each step was calculated alone on a slab about 11 to 14 Å wide. Learned potentials proposed poses and paths, and rev-vdW-DF2 gave the structures and the adsorbates' harmonic vibrations. r²SCAN+rVV10, optB88-vdW and RPBE are single points on those. optB88-vdW is close kin to rev-vdW-DF2, so their agreement shows little. RPBE has no dispersion, and can leave a molecule unbound on those structures, which acts as a false barrier to its landing, so its kinetics means little for bulky precursors.", "network": "The steps were listed by rule: the loss of each ligand, the scissions of small fragments, chosen transfers of H and of ligands, and the ways to volatile products. A step outside that list may be faster. A metal complex or silane that any of our cycles doses is taken only in the pose in which it lands, even where a step makes it on the face. Some have a form that is lower by 0.2 to about 2 eV, so such a step can be far too slow. A larger ligand breaks down only by the one or two routes that a rough search with the learned potential PET-MAD found easiest, and takes H in one order. That choice matters: for one Ru precursor, adding other cycles' carbon fragments cut the growth 7 to 600 times, and the precursor's own deposition thousands of times.", "rates": "Harmonic transition-state theory, on the adsorbates' own modes less a saddle's lowest, with those under 50 cm⁻¹ raised to that, and ideal gases with their full entropy. There's no tunnelling, and equivalent paths count once. Diffusion and a molecule's landing in its adsorbed state are assumed to have no barrier. An atom joins or leaves a solid, with no barrier, as a bare adatom. On a flat face a lone one usually lies well above the solid, so the last ligand may leave more easily at a real step or island. A metal atom can also do so with one of the face's O, as at a kink, and in a further run with one halogen. Either can give etching, which may or may not be real. Where DFT's layers of a compound film's own elements, or of Al or Zn, gather into islands, atoms also pass straight between those and the solids, which can speed etching as well as growth, though a step's values are a lone adatom's. Other atoms first have to leave theirs.", "simulation": "Our own mean-field rate equations, with 15 sites a nm² and nothing fitted to measurements, ran from the clean face for up to 100 cycles. Residues can go on building up for thousands, so even a growth that isn't marked as still changing may later fall, or stop. By-products never return, one with a metal, Si or B but no C or H leaves no faster than its vapour pressure in that functional allows (where it isn't also a reactant, and the calculated solids and 100 Pa of O2 can make it up; RPBE's is often many powers of ten above the others', and can give false etching), and the face keeps its structure. In a cycle, residues stay on top and block the face, and a solid that their chemical potentials favour is only noted. The precursor was also run by itself, on the steps that all its cycles on this face share, and once more with its metal's carbides, nitrides, oxides and phosphides free to grow and one atomic layer of the film within reach. Any carbon of its own can also become graphite, with no barrier, in a third such run, and in no other. In those three its own O, and its N except on a nitride, are crowded as its other fragments are. No other solid has a surface of its own, so the model can miss the growth of an oxide that ends a real window. The cycles ended sooner only where they repeated exactly, or were very slow to integrate. Any others are marked as still changing if their deposit varied by over 5% plus 0.005 atoms a nm² in the last 30, unless they swing. A swing's mean can depend on the time steps. Bare foreign adatoms that are under 1e-20 a site name no solid, unless the face also holds islands of them, or bare carbon chains.", "crowding": "A fragment's binding weakens as in DFT's layers of it, or of one with the same two or more atoms other than H, and steeply beyond the densest, which a small cell can make too sharp for a large ligand. Any other, and NH3, is raised by the layer's spreading pressure times its van der Waals footprint, and if it's volatile by at most its binding. Any attraction in DFT's layers is left out, unless single atoms gather into islands. A gas with a calculated vapour pressure counts as volatile above 1e-4 Pa, a sharp switch that can itself start or stop the growth. Only this cycle's own layers lend their curves, so another cycle on this face may crowd the same fragment differently. A molecule that may lie on top of the layer takes almost no room, so one that evaporates slowly can pile up past a layer. A metal complex's saddle is raised as its reactants are, and any other by the mean of its two sides. There are no hydrogen bonds between unlike species, so NH3 and H2O are hindered too much. In 5678 of our rev-vdW-DF2 calculations of a fragment or a saddle in a layer of another, made after this rule was chosen, the mean rise was 0.52 eV, and 0.80 eV by this rule, whose mean error was 0.50 eV (77% of the rises' mean size). 40% of those layers were of O, CO, Cl or F, and 75% on pure metals. A full layer can jam, since a step's products need their whole size in it, which can give a false lack of growth. Growth can be very sensitive to those sizes: making one residue 7% smaller cut one cycle's a hundredfold, and giving fragments that differ only in H their own sizes, in place of one, moved some onsets by over 200 K, in several functionals alike. The model also assumes that H crowds only H, that bare metal atoms crowd only each other, that a co-reactant's own O, N, halogen, Si, B, Al or Zn species crowd only each other (but for O beside a halide or oxide precursor), and that all the rest crowd each other. In DFT's layers those groups do crowd each other. The assumption stands in for a real layer's defects and for reactions on top of it, so the groups' amounts can add up to more than a real face holds. One further run has a single group. Where a layer was calculated in two cells, and its lone fragment binds more strongly in the wider one than in the narrower, that gain is left out, as is any smaller repulsion."}, "checks_against_measurements": ["This model missed our pass mark against published processes (70% of each outcome right, and temperatures within 50 K, better than guessing their median and 75% in order). So did an earlier version, whose cases guided its changes. It ran at its own doses, on flat faces, and is fitted to no case, but wasn't built blind to any. Growth counted, self-limited or not, at any temperature that the paper tried, unless one foreign solid stayed favoured. The figures are rev-vdW-DF2's. Its new cases are too few for a pass. Of 6 processes that grew the metal, it grew it in 3, but all of those are just old cases with one more dose. In 6 that grew an oxide or a nitride, it grew no metal, but nothing else either. For 7 precursors, its temperatures of decomposition were a mean 219 K from the published ones (42% of the absolute temperature; +162 K with its sign), or 120 K (23%; +40 K) if their carbon can become graphite, against 85 K for guessing their median. Many of the published ones are only upper bounds, and one is disputed. On the old cases, which are no test of the changes, it grew the metal in 19 of the 24 that did (RPBE in 4, and rev-vdW-DF2 in 2 if every adsorbate crowds every other), and wrongly in 3 of the 11 that didn't. It was off by 78 K (16%; +58 K) in 18 lowest reported temperatures of growth, against 47 K for guessing, and by 267 K (50%; +255 K) in 8 of decomposition, or 126 K (24%; +37 K) with graphite, against 86 K. Temperatures outside 50 to 650 °C count as those ends, and without graphite 9 of the 15 precursors didn't decompose below 650 °C. Most of the processes that grew the metal burn the ligands of Ru, Rh or Ir, and none confirms the model's growth from a chloride, or of a silicide or an aluminide.", "Against the tabulated enthalpies of 26 whole reactions of 12 precursors (halides, carbonyls and RuO₄), for each molecule of precursor, the mean absolute error was 1.57 eV (47% of the mean size) in rev-vdW-DF2, 1.59 (47%) in r²SCAN+rVV10, 1.94 (57%) in optB88-vdW and 1.76 (52%) in RPBE. Every one was too far uphill in every method, so the methods' spread doesn't show this error. VASP repeated three of them in all but RPBE, and was a further 0.05 to 0.36 eV uphill (2% to 13% of the error). In rev-vdW-DF2, 93 differences between them of over 0.3 eV (5.1 on average) were 15% off, and 95% had the right sign. So rev-vdW-DF2 missed our pass mark (0.5 eV and 15%). For 3 that burn two precursors' ligands, the mean absolute error was 5.53 eV (8.9% of the mean size) in rev-vdW-DF2, 4.46 (7.1%) in r²SCAN+rVV10, 5.67 (9.1%) in optB88-vdW and 4.88 (7.8%) in RPBE. So rev-vdW-DF2 missed our pass mark (the same).", "Against 15 barriers of small molecules on Ru, Rh, Ir and NiAl, derived from measurements (three are those of functionals that match molecular beams, one of them RPBE), the mean absolute error was 0.41 eV (46% of the mean size) in rev-vdW-DF2, 0.50 (55%) in r²SCAN+rVV10, 0.35 (39%) in optB88-vdW and 0.16 (18%) in RPBE. On average rev-vdW-DF2 put the 7 from the gas 0.56 eV (77%) too low, the 5 splittings on the surface 0.29 eV (31%) too low and the 3 recombinations 0.28 eV (22%) too high. In rev-vdW-DF2, 29 differences between them of over 0.2 eV (0.87 on average) were 58% off, and 86% had the right sign. So rev-vdW-DF2 missed our pass mark (0.2 eV and 25%, with differences under 50% off and 85% right in sign). RPBE met it. Trends between faces are barely tested. No measured case had a halogen, a precursor or a large ligand, or was on Mo or a silicide.", "Against 9 binding energies of H, O and small molecules on Ru, Rh and Ir, derived from measurements, the mean absolute error was 0.33 eV (29% of the mean size) in rev-vdW-DF2, 0.49 (43%) in r²SCAN+rVV10, 0.33 (29%) in optB88-vdW and 0.29 (25%) in RPBE. In rev-vdW-DF2, all of them were too strong. RPBE's error is mostly that of NH₃ and two alkanes, which it binds too weakly or not at all. In rev-vdW-DF2, 7 differences between them of over 0.2 eV (0.61 on average) were 25% off, and 100% had the right sign. So rev-vdW-DF2 missed our pass mark (0.2 eV and 25%, with differences under 50% off and 85% right in sign). Trends between faces are barely tested. No measured case had a halogen, a precursor or a large ligand, or was on Mo or a compound."], "this_network": {"fragments": 94, "steps": {"with a saddle": 142, "with no saddle on their lowest proposed path": 2, "with an estimated top": 3}, "layers": 16}, "how_steps_are_given": "Each functional's list is the reaction energy and the barrier (electronic, in eV), and log10 of the rate constant per second at 200, 300 and 400 °C. All are for the bare face, and count from reactants that lie apart, so crowding changes them. A rate is the constant times each reactant's coverage, and a landing's is for one site at its dose's pressure. The bonds and the prefactor are rev-vdW-DF2's, and the prefactor goes with the electronic barrier at 300 °C. The lists of fastest steps rank only scissions, chosen transfers and desorption, and not additions or most other reverse steps, which may be faster.", "cycle": {"simulation": "rev-vdW-DF2's at 125 °C", "outcome": "unlimited growth, with solid C favoured", "its last cycle's balance for each Mo atom, to two figures, without traces but with side reactions, which an endless supply of gas can make huge": "Mo(CO)6(g) → Mo(s) + 6 CO(g)", "route": "One closed route along that cycle's net flows, for one unit of Mo. Others run beside it, so its net reaction needn't be the balance. On balance this route takes up no (CH3)3CNH2.", "net": {"reaction": "Mo(CO)6(g) → Mo(s) + 6 CO(g)", "electronic energy, and free energy at 200, 300 and 400 °C with each gas at 1 bar, in eV": {"rev-vdW-DF2": [5.08, 1.32, 0.61, -0.1], "r²SCAN+rVV10": [5.26, 1.5, 0.79, 0.09], "optB88-vdW": [5.06, 1.31, 0.59, -0.11], "RPBE": [4.55, 0.79, 0.07, -0.63]}, "agreement": "The functionals agree on the sign at 300 °C, where they differ by up to 0.72 eV, or 140% of its mean size.", "by_other_methods": {"about": "Enthalpy at 298 K, partly from measurement. The gases and the solid's free atoms are in each method, in Gaussians, with rev-vdW-DF2's vibrations. The atoms condense by their elements' measured enthalpies of sublimation (CRC Handbook, 2000), and a compound forms from its elements in rev-vdW-DF2. It has no spin–orbit coupling, whose lowering of a heavy atom would put deposition further downhill. No rate or simulation uses it. Against the tabulated enthalpies of 12 reductions of gaseous halides and oxides by H₂, the mean absolute error was 0.46 eV (20% of the mean size) in ωB97M-V, 0.55 (23%) in ωB97M(2) and 0.35 (15%) in CCSD(T). So ωB97M-V missed our pass mark (0.5 eV and 15%). On the 26 reactions by which the slabs' methods were checked, the mean absolute error was 0.72 eV (21% of the mean size) in ωB97M-V, 0.85 (25%) in ωB97M(2) and 0.32 (9.4%) in CCSD(T). On the 3 that burn ligands, the mean absolute error was 1.68 eV (2.7% of the mean size) in ωB97M-V, 1.68 (2.7%) in ωB97M(2) and 0.32 (2.1%) in CCSD(T) (on the 1 that gave a value). No scored case had Rh or Ir.", "enthalpy_at_25_°C_eV": {"CCSD(T)": 2.57, "ωB97M-V": 2.15, "ωB97M(2)": 3.05}}}, "doses": [{"dose": "Mo(CO)6", "sum": "Mo(CO)6(g) → Mo(s) + 6 CO(g)", "steps": [{"step": "Mo(CO)6(g) → Mo(CO)6*", "rev-vdW-DF2": [-4.69, 0.0, 3.7, 3.7, 3.6], "r²SCAN+rVV10": [-5.26, 0.0, 3.7, 3.7, 3.6], "optB88-vdW": [-4.4, 0.0, 3.7, 3.7, 3.6], "RPBE": [-2.05, 0.0, 3.7, 3.7, 3.6]}, {"step": "Mo(CO)6* → Mo(CO)5* + CO*", "rev-vdW-DF2": [-1.43, 0.08, 11.8, 12.0, 12.1], "r²SCAN+rVV10": [-1.57, 0.11, 11.6, 11.8, 11.9], "optB88-vdW": [-1.34, 0.03, 12.4, 12.5, 12.5], "RPBE": [-1.26, 0.0, 13.0, 13.1, 13.1], "bonds_at_the_saddle": "Mo–C 2.73 Å", "log10_prefactor": 12.7}, {"step": "Mo(CO)5* → Mo(CO)4* + CO*", "rev-vdW-DF2": [-0.79, 0.39, 8.1, 8.9, 9.4], "r²SCAN+rVV10": [-1.03, 0.36, 8.5, 9.2, 9.7], "optB88-vdW": [-0.76, 0.36, 8.4, 9.1, 9.6], "RPBE": [-0.68, 0.33, 8.8, 9.5, 9.9], "bonds_at_the_saddle": "Mo–C 3.11 Å", "log10_prefactor": 12.3}, {"step": "Mo(CO)4* → Mo(CO)3* + CO*", "rev-vdW-DF2": [0.22, 0.37, 8.9, 9.6, 10.1], "r²SCAN+rVV10": [0.22, 0.4, 8.6, 9.3, 9.9], "optB88-vdW": [0.22, 0.32, 9.4, 10.0, 10.5], "RPBE": [0.12, 0.19, 10.8, 11.2, 11.4], "bonds_at_the_saddle": "Mo–C 3.47 Å", "log10_prefactor": 12.9}, {"step": "Mo(CO)3* → Mo(CO)2* + CO*", "rev-vdW-DF2": [0.35, 0.42, 8.8, 9.6, 10.2], "r²SCAN+rVV10": [0.37, 0.45, 8.4, 9.3, 9.9], "optB88-vdW": [0.32, 0.38, 9.2, 9.9, 10.4], "RPBE": [0.21, 0.29, 10.2, 10.7, 11.1], "bonds_at_the_saddle": "Mo–C 2.82 Å", "log10_prefactor": 13.3}, {"step": "Mo(CO)2* → Mo(CO)* + CO*", "rev-vdW-DF2": [0.5, 0.5, 8.6, 9.3, 9.9], "r²SCAN+rVV10": [0.55, 0.55, 8.2, 9.3, 9.9], "optB88-vdW": [0.44, 0.44, 9.0, 9.7, 10.2], "RPBE": [0.39, 0.39, 8.8, 9.6, 10.1], "bonds_at_the_saddle": "Mo–C 3.05 Å", "log10_prefactor": 13.7}, {"step": "Mo(CO)* → Mo* + CO*", "rev-vdW-DF2": [0.2, 0.2, 11.1, 11.5, 11.8], "r²SCAN+rVV10": [0.17, 0.2, 10.9, 11.4, 11.7], "optB88-vdW": [0.16, 0.16, 11.9, 12.1, 12.3], "RPBE": [0.12, 0.12, 12.6, 12.9, 13.1], "bonds_at_the_saddle": "Mo–C 2.77 Å", "log10_prefactor": 13.3}, {"step": "CO* → CO(g)", "times": "6", "rev-vdW-DF2": [1.97, 1.97, -4.7, -1.1, 1.4], "r²SCAN+rVV10": [2.17, 2.17, -6.7, -2.8, -0.1], "optB88-vdW": [1.91, 1.91, -4.0, -0.5, 1.8], "RPBE": [1.45, 1.45, 0.9, 3.5, 5.3], "log10_prefactor": 16.2}, {"step": "Mo* → Mo(s)", "reaction_energy_eV": {"rev-vdW-DF2": -1.12, "r²SCAN+rVV10": -1.18, "optB88-vdW": -1.03, "RPBE": -0.99}}]}]}, "competing_reactions": {"fastest_steps_of_each_reactant_and_ligand": {"Mo(CO)6*": [{"step": "Mo(CO)6* → Mo(CO)5* + CO*", "values": "as above"}, {"step": "Mo(CO)6* → Mo(CO)6(g)", "rev-vdW-DF2": [4.69, 4.69, -30.9, -22.1, -16.0], "r²SCAN+rVV10": [5.26, 5.26, -37.0, -27.2, -20.3], "optB88-vdW": [4.4, 4.4, -27.9, -19.6, -13.8], "RPBE": [2.05, 2.05, -2.9, 1.0, 3.8], "log10_prefactor": 19.1}], "(CH3)3CNH2*": [{"step": "(CH3)3CNH2* → (CH3)3CNH* + H*", "rev-vdW-DF2": [-0.88, 0.67, 7.3, 8.3, 8.9], "r²SCAN+rVV10": [-0.97, 0.68, 7.2, 8.2, 8.9], "optB88-vdW": [-0.83, 0.75, 6.5, 7.6, 8.4], "RPBE": [-0.57, 0.92, 4.7, 6.1, 7.1], "bonds_at_the_saddle": "N–H 1.34 Å", "log10_prefactor": 14.2}, {"step": "(CH3)3CNH2* → CH3C(CH2)(CH3)NH2* + H*", "rev-vdW-DF2": [-0.56, 0.64, 6.9, 7.8, 8.5], "r²SCAN+rVV10": [-0.65, 0.66, 6.7, 7.7, 8.3], "optB88-vdW": [-0.47, 0.72, 6.0, 7.1, 7.9], "RPBE": [-0.25, 0.87, 4.5, 5.8, 6.8], "bonds_at_the_saddle": "C–H 1.54 Å", "log10_prefactor": 13.4}, {"step": "(CH3)3CNH2* → (CH3)3CNH2(g)", "rev-vdW-DF2": [1.34, 1.34, 3.3, 5.6, 7.2], "r²SCAN+rVV10": [1.49, 1.49, 1.7, 4.3, 6.1], "optB88-vdW": [1.4, 1.4, 2.7, 5.1, 6.8], "RPBE": [0.36, 0.36, 13.0, 13.1, 13.1], "log10_prefactor": 17.4}], "CO*": [{"step": "CO* → C* + O*", "rev-vdW-DF2": [-1.73, 0.83, 3.9, 5.4, 6.4], "r²SCAN+rVV10": [-1.88, 0.9, 3.1, 4.7, 5.8], "optB88-vdW": [-1.71, 0.82, 4.0, 5.4, 6.4], "RPBE": [-1.4, 1.03, 1.8, 3.6, 4.9], "bonds_at_the_saddle": "C–O 1.88 Å", "log10_prefactor": 12.7}, {"step": "CO* → CO(g)", "values": "as above"}]}, "the_precursor_alone": {"about": "One dose and purge of the precursor on the clean face at 400 °C, in rev-vdW-DF2's simulation.", "gases_given_off_less_taken_up_per_nm2": {"CO(g)": 100000, "Mo(CO)6(g)": -17000, "CO2(g)": 0.017}, "left_on_each_nm2": {"O*": 7.1, "C2*": 3.3, "C*": 0.6}, "one_of_its_routes": "Mo(CO)6(g) → Mo(s) + 6 CO(g)", "steps": [{"step": "Mo(CO)6(g) → Mo(CO)6*", "values": "as above"}, {"step": "Mo(CO)6* → Mo(CO)5* + CO*", "values": "as above"}, {"step": "Mo(CO)5* → Mo(CO)4* + CO*", "values": "as above"}, {"step": "Mo(CO)4* → Mo(CO)3* + CO*", "values": "as above"}, {"step": "Mo(CO)3* → Mo(CO)2* + CO*", "values": "as above"}, {"step": "Mo(CO)2* → Mo(CO)* + CO*", "values": "as above"}, {"step": "Mo(CO)* → Mo* + CO*", "values": "as above"}, {"step": "CO* → CO(g)", "times": "6", "values": "as above"}, {"step": "Mo* → Mo(s)", "values": "as above"}]}, "by_thermodynamics": {"about": "Each reactant's most favourable overall reaction by itself or with the film, whatever its rate, among the calculated solids and this network's gases, by rev-vdW-DF2's free energy at 300 °C.", "Mo(CO)6": {"reaction": "14 Mo(s) + Mo(CO)6(g) → 6 Mo2C(s) + 3 MoO2(s)", "electronic energy, and free energy at 200, 300 and 400 °C with each gas at 1 bar, in eV": {"rev-vdW-DF2": [-12.88, -11.18, -10.78, -10.4], "r²SCAN+rVV10": [-13.41, -11.72, -11.31, -10.93], "optB88-vdW": [-13.02, -11.33, -10.93, -10.54], "RPBE": [-7.84, -6.15, -5.75, -5.36]}, "agreement": "The functionals agree on the sign at 300 °C, where they differ by up to 5.56 eV, or 57% of its mean size."}, "(CH3)3CNH2": {"reaction": "10 Mo(s) + (CH3)3CNH2(g) → 4 Mo2C(s) + Mo2N(s) + 11/2 H2(g)", "electronic energy, and free energy at 200, 300 and 400 °C with each gas at 1 bar, in eV": {"rev-vdW-DF2": [-1.01, -4.74, -5.25, -5.78], "r²SCAN+rVV10": [-0.18, -3.91, -4.42, -4.95], "optB88-vdW": [-0.9, -4.63, -5.13, -5.66], "RPBE": [0.59, -3.14, -3.65, -4.18]}, "agreement": "The functionals agree on the sign at 300 °C, where they differ by up to 1.60 eV, or 35% of its mean size."}}, "decomposition_in_the_gas": {"method": "Single points in Gaussian bases in our DFT code, on PBE0-D3(BJ) structures, for the single steps that a search with the learned potential OrbMol-v2 found likeliest. Saddles have transition-state theory's rates, and bonds that break without one a ceiling, from rejoining at every collision. The rates are for 10 Pa of the vapour in 100 Pa of N2, and are forward ones alone, so less is lost where the products rejoin. Surfaces, chains and routes of several steps aren't counted, and can be far faster. Against 5 measured rates of silanes' and aluminium alkyls' eliminations at high pressure, the rates were off by a mean factor of 18.1 in ωB97M-V, 19.8 in PBE0-D3(BJ) and 86.0 in r²SCAN-D4. As free-energy barriers, in ωB97M-V, 8 differences between them of over 0.2 eV (0.68 on average) were 29% off, and 100% had the right sign. So ωB97M-V missed our pass mark (tenfold, with differences under 50% off and 85% right in sign). No transition metal's rate was checked, nor the slowing at low pressure. These rates aren't in the simulation.", "Mo(CO)6": {"fastest_at_400_°C": "Mo(CO)6 → Mo(CO)5 + CO", "log10 of a ceiling on the calculated channels' forward rate per second at 200, 300 and 400 °C": {"ωB97M-V": [1.6, 4.4, 5.6], "PBE0-D3(BJ)": [0.0, 3.2, 5.1], "r²SCAN-D4": [0.0, 3.2, 5.1], "ωB97M(2)": [0.3, 3.5, 5.2], "CCSD(T)": [1.2, 4.1, 5.5]}}, "(CH3)3CNH2": {"fastest_at_400_°C": "(CH3)3CNH2 → CH3C(CH3)NH2 + CH3", "log10 of a ceiling on the calculated channels' forward rate per second at 200, 300 and 400 °C": {"ωB97M-V": [-17.9, -11.6, -7.0], "PBE0-D3(BJ)": [-16.1, -9.9, -5.6], "r²SCAN-D4": [-13.8, -7.9, -3.9], "ωB97M(2)": [-18.6, -12.3, -7.6], "CCSD(T)": [-18.3, -11.8, -7.1]}}}}, "simulated_growth": {"about": "Simulated every 25 °C. Growth is the metal's atoms a nm² in the last cycle, and counts from 0.15. It's unlimited, as in chemical vapour deposition, if it's over 30 or if a dose of the precursor by itself still deposits over a quarter as much after 200 to 1,900 s of it, on the shared steps, which lack any traps or routes that this cycle's add. That deposit may then still be changing, by tenfold or more. What one reactant deposits otherwise is named at about that share, and etching is a net loss of the metal. Such rates assume an endless supply of gas. Self-limited growth needn't be saturated, since the cycle may clear the residues that stop a reactant by itself. A window is where growth is self-limited, the metal's share of the deposit is within 9 at.% of the film's, the precursor doesn't go on depositing with its residues, and no foreign solid is named. One is named only if it's favoured at the end of every dose (in unlimited growth, of the precursor's), among the elements and the incomplete set of compounds, nearly all binary, that were calculated. The face also has to hold over one atom a nm² of each of its foreign elements, even if only in whole ligands, so a solid may be favoured within a window too. Of several, the one that gains most for each of its atoms is named, though another may be more stable. All four functionals put every checked deposition from a halide, a carbonyl or RuO4 too far uphill, by about half of its enthalpy's mean size, so a lack of growth, or etching, may be false even where they agree.", "doubt": "The precursor's carbon has no sink in the model's main runs, so any that stays shuts the face, and limits the growth by assumption. A lack of deposition by the precursor alone, or a window's upper end, is therefore no sign that it's stable. In the other limit, if its carbon can also become graphite with no barrier, which may be too easy, the precursor alone first goes on depositing at 125 °C in rev-vdW-DF2. Only bare C atoms and chains become graphite, so any other fragments can jam the face, and delay that by over 100 K.", "rev-vdW-DF2": {"°C": [100, 150, 200, 250, 300, 350, 400], "Mo in a cycle": [0.05, 1.9, 44, 770, 2900, 1800, 3000], "Mo from the precursor alone, with no sink for its carbon": [0.036, 1.8, 47, 840, 240, 1100, 2200], "the same if its residues can form solids": [0.04, 1.9, 55, 1000, 10000, 270, 140], "Mo from the precursor alone, if its residues can form solids, and its carbon graphite, with no barrier": [0.04, 1.9, 55, 1000, 10000, 270, 140], "still_changing_in_the_last_cycle": "275 to 300, 500 to 525 and 575 to 650 °C", "C left in broken ligands by its first dose": [0, 0.16, 3.0, 4.6, 4.6, 4.5, 7.1], "at_100_°C_where_the_cycles_give_no_growth": {"left_on_each_nm2": {"Mo(CO)4*": 2.2, "H*": 0.78, "C*": 0.16, "N*": 0.12}, "most_limiting_step": "CO* → CO(g), in the dose and purge of Mo(CO)6. Its barrier on the bare face is 1.97 eV. Made ten times faster both ways, it raises the growth a few cycles later from 0.05 to 0.17, the most of 3 tried that pile up no residue. Over the last 20 of 200 more cycles the mean growth is 0.17 with that haste, and 0.049 without."}}, "r²SCAN+rVV10": {"°C": [100, 150, 200, 250, 300, 350, 400], "Mo in a cycle": [0, 0.18, 4.8, 63, 540, 420, 1600], "Mo from the precursor alone, with no sink for its carbon": [0, 0.18, 5.0, 79, 850, 210, 1100], "the same if its residues can form solids": [0, 0.18, 5.0, 94, 1300, 9800, 1600], "Mo from the precursor alone, if its residues can form solids, and its carbon graphite, with no barrier": [0, 0.18, 5.0, 94, 1300, 9800, 1600], "still_changing_in_the_last_cycle": "225 to 350 and 525 to 650 °C", "C left in broken ligands by its first dose": [0, 0.096, 0.3, 2.7, 4.6, 4.5, 4.4], "at_125_°C_where_the_cycles_give_no_growth": {"left_on_each_nm2": {"Mo(CO)4*": 2.1, "Mo(CO)3*": 0.15}, "most_limiting_step": "CO* → CO(g), in the dose and purge of Mo(CO)6. Its barrier on the bare face is 2.17 eV. Made ten times faster both ways, it raises the growth a few cycles later from 0.027 to 0.15, the most of 3 tried that pile up no residue. Over the last 20 of 200 more cycles the mean growth is 0.15 with that haste, and 0.027 without."}}, "optB88-vdW": {"°C": [100, 150, 200, 250, 300, 350, 400], "Mo in a cycle": [0.11, 5.6, 170, 2700, 540, 2100, 4100], "Mo from the precursor alone, with no sink for its carbon": [0.1, 6.4, 170, 2700, 240, 1300, 2600], "Mo from the precursor alone, if its residues can form solids, and its carbon graphite, with no barrier": [0.1, 6.8, 180, 3000, 100, 32, 11], "still_changing_in_the_last_cycle": "275 and 525 to 650 °C", "C left in broken ligands by its first dose": [0, 0.42, 4.6, 4.6, 4.5, 7.0, 7.1], "at_100_°C_where_the_cycles_give_no_growth": {"left_on_each_nm2": {"Mo(CO)4*": 2.2, "H*": 0.27, "C*": 0.064, "N*": 0.058}, "most_limiting_step": "CO* → CO(g), in the dose and purge of Mo(CO)6. Its barrier on the bare face is 1.91 eV. Made ten times faster both ways, it raises the growth a few cycles later from 0.11 to 0.47, the most of 3 tried that pile up no residue. Over the last 20 of 200 more cycles the mean growth is 0.48 with that haste, and 0.11 without."}}, "RPBE": {"°C": [100, 150, 200, 250, 300, 350, 400], "Mo in a cycle": [84, 1900, 2300, 740, 380, 220, 210], "Mo from the precursor alone, with no sink for its carbon": [84, 1900, 130, 87, 83, 51, 91], "Mo from the precursor alone, if its residues can form solids, and its carbon graphite, with no barrier": [88, 1900, 140, 45, 22, 12, 7.6], "still_changing_in_the_last_cycle": "200 to 400 and 575 to 650 °C", "C left in broken ligands by its first dose": [0.14, 2.7, 2.3, 3.9, 3.9, 3.6, 3.5]}, "rev-vdW-DF2, if every adsorbate crowds every other": {"50 to 100 °C": "no growth of Mo, with solid MoC favoured", "125 to 250 °C": "unlimited growth, with solid C favoured", "275 to 300 °C": "unlimited growth, with solid C favoured; the precursor by itself deposits more if its residues can form Mo2C", "325 to 650 °C": "unlimited growth, with solid C favoured"}}, "one_simulated_cycle": {"about": "Cycle 100 of rev-vdW-DF2's simulation at 125 °C, on each nm². Only the largest amounts are given.", "doses": [{"dose": "Mo(CO)6", "gases_given_off_less_taken_up": {"CO(g)": 1.5, "Mo(CO)6(g)": -0.26}, "left_after_its_purge": {"Mo(CO)4*": 2.1, "H*": 0.37, "O*": 0.28, "C2*": 0.17, "N*": 0.078, "C*": 0.07}}, {"dose": "(CH3)3CNH2", "gases_given_off_less_taken_up": {"CO(g)": 0.026}, "left_after_its_purge": {"Mo(CO)4*": 2.1, "H*": 0.37, "O*": 0.28, "C2*": 0.17, "N*": 0.079, "C*": 0.07}}]}, "simulated_window_up_to_400_°C": {"rev-vdW-DF2": "none", "r²SCAN+rVV10": "none", "optB88-vdW": "none", "RPBE": "none", "agreement": "No functional has one.", "rev-vdW-DF2, if every adsorbate crowds every other": "none"}}